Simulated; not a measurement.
{"formula": "Cu2CdSiTe2Se2", "space_group": "Fmm2", "property": "doping limits", "method": {"name": "r²SCAN+rVV10 supercells of the charged native defects, at one k-point, corrected for their size, and set against HSE06's band edges", "program": "VASP 6.6.1, with our DFT code for the band edges and the permittivity, and pydefect 0.10.1 for the correction", "known_error": "Where two crystals' limits differed by 0.75 eV or more, the one with the lower value had reached the higher measured carrier density in 26 of 26 p-type pairs, mostly against three oxides, and 36 of 47 n-type ones, and in wide gaps the limits can be too hopeful by 0.7 eV or more."}, "notes": ["A limit is the Fermi level at which the first of these native defects costs nothing, and says nothing of whether a dopant dissolves or is shallow.", "The remaining notes are on the crystal's structure and ground state.", "r²SCAN+rVV10 puts Cu's and Ag's filled d levels too high, so such a compound's gap is typically 0.6 to 1.1 eV too narrow, and can close."], "values": {"host_band_gap_eV": 1.18, "p_type_limit_above_valence_band_eV": -0.1, "n_type_limit_below_conduction_band_eV": 0.63, "growth_for_these_limits": "the only one that competing phases leave"}, "structure": {"cell": {"a": 8.347, "b": 8.419, "c": 11.27}, "sites": [["Cu", "8b", 0.25, 0.25, 0], ["Cd", "4a", 0, 0, 0.2271], ["Si", "4a", 0, 0, 0.7296], ["Te", "8c", 0, 0.2308, 0.8715], ["Se", "8d", 0.2215, 0, 0.6047]], "relaxed_in": "r²SCAN+rVV10", "starting_structure": "a calculated one from the Open Quantum Materials Database"}, "ground_state": {"method": "r²SCAN+rVV10", "program": "our DFT code", "energy_above_hull_meV_per_atom": 32, "magnetic_order": "none"}, "notes_on_the_results": {"notes": ["The limits are from vacancies of Cu, Cd, Si, Te and Se; the vacancy of a whole SiTe₂Se₂ ion; interstitial Cu, Cd, Si, Te and Se; the antisites Se on Cu, Se on Cd, Se on Si, Te on Cu, Te on Cd, Te on Si, Cu on Se, Cu on Te, Cd on Se, Cd on Te, Cd on Cu, Si on Cu, Si on Cd, Cu on Cd, Cu on Si, Cd on Si, Si on Se and Si on Te. Net charges are in brackets, with any spin. With its electrons paired, each is taken at its usual charges, or, if it has none, at growing charges of both signs, up to one that is too great for it, and beyond 4 only as far as its ions' full charges lead. Unpaired electrons are tried where one of those states has a level for them. A listed state needn't be the defect's stable one anywhere in the gap, and at a high charge may include carriers that the host traps beside it. No molecular ion was calculated as an interstitial. The supercell has 48 atoms, and its images lie 11.0 Å apart. There, at one mean-value k-point, away from Γ, VASP relaxed 108 defect structures with PBEsol, and then, with r²SCAN+rVV10, each defect's best at each charge that it held. A relaxation stops, often at its first step in the second functional, once it is predicted to gain under 4 meV more in the first or 8 meV in the second, and that gain is counted. One that runs out of steps may have up to 50 meV left. The size correction (after Kumagai and Oba) uses a static permittivity of 11.5 to 12.5 by axis.", "Aligned by the mean electrostatic potential, HSE06's valence-band top lies 0.47 eV below r²SCAN+rVV10's, and its conduction-band bottom 0.14 eV above r²SCAN+rVV10's, whose gap is 0.57 eV with the supercell's settings. These values leave out spin–orbit coupling, which narrows the ground state's gap by 0.09 eV. The chemical potentials are bounded by the crystal's competing phases, calculated in our DFT code with r²SCAN+rVV10 at 0 K. Any lower form of its own formula is ignored. These energies put the crystal 32 meV per atom above its competing phases of other formulas, so it is taken as level with them, which narrows the chemical potentials' range or fixes them.", "p-type limit: −0.10 eV, counted from the valence-band top into the gap, and so inside the band. Only with the Fermi level there would Cd on Cu (+) cost nothing. By HSE06's edges that is too near the edge to tell whether p-type doping is hindered. This is with chemical potentials, counted from the elements at 0 K, of −0.03 eV for Cu, −0.90 eV for Cd, −0.31 eV for Si, −0.14 eV for Te and −0.60 eV for Se, in equilibrium with solid CdTe from the Materials Project, solid Cu₄Si from our own calculations, solid Cu₇Te₄ from OQMD, solid SiSe₂ (structure by analogy) and solid Cd₄SiSe₆ from the Materials Project. The limit depends on how stable solid Cu₄Si, solid Cu₇Te₄ and solid SiSe₂ really are, for which only a predicted structure was used.", "In that growth, with the Fermi level at the valence-band top, the formation energies, in the order in which the donors would pin it, are 0.10 eV for Cd on Cu (+), 1.01 eV for interstitial Cd (2+), 1.55 eV for Si on Cu (3+), 0.57 eV for interstitial Cu (+), 1.29 eV for Te on Cd (2+), 1.69 eV for Si on Cu (2+, spin 1/2), 1.92 eV for Si on Cd (2+), 1.98 eV for interstitial Si (2+), 3.23 eV for Te on Cu (3+), 2.27 eV for the Te vacancy (2+), 1.17 eV for Si on Cd (+, spin 1/2), 2.41 eV for Te on Si (2+), 5.27 eV for the SiTe₂Se₂ vacancy (4+), 1.34 eV for Te on Cd (+, spin 1/2), 2.74 eV for Se on Cd (2+), 2.74 eV for the Se vacancy (2+), 2.76 eV for Cd on Se (2+), 3.10 eV for Cd on Te (2+), 1.74 eV for Te on Cu (+), 1.83 eV for Si on Cu (+), 2.03 eV for Te on Si (+, spin 1/2), 2.30 eV for interstitial Cd (+, spin 1/2), 2.47 eV for Se on Si (+, spin 1/2), 2.65 eV for Cd on Se (+, spin 1/2), 2.68 eV for the Te vacancy (+, spin 1/2), 2.69 eV for interstitial Si (+, spin 1/2), 2.74 eV for Cu on Se (+), 2.86 eV for Cd on Te (+, spin 1/2), 3.00 eV for Cu on Te (+) and 3.27 eV for Se on Cu (+). Where a defect costs more at a greater charge, by these energies it never takes that charge with the Fermi level in the gap. Cd on Cu (+) has 2 Se at 2.66 Å and 2 Te at 2.76 Å, where Cu had 2 Se at 2.42 Å and 2 Te at 2.55 Å.", "n-type limit: 0.63 eV, counted from the conduction-band bottom into the gap. With the Fermi level there, the Cu vacancy (−) costs nothing. This is in the same growth. The limit depends on how stable solid Cu₄Si, solid Cu₇Te₄ and solid SiSe₂ really are, for which only a predicted structure was used.", "In that growth, with the Fermi level at the conduction-band bottom, the formation energies, in the order in which the acceptors would pin it, are −0.63 eV for the Cu vacancy (−), −0.58 eV for Cu on Cd (−), −0.67 eV for the Cd vacancy (2−), −0.06 eV for Cu on Si (2−, spin 1/2), −0.01 eV for Cd on Si (2−), 0.23 eV for Cu on Si (3−), 0.88 eV for the Si vacancy (3−, spin 1/2), 1.49 eV for the Si vacancy (4−), 2.24 eV for Cu on Te (3−), 2.34 eV for Cu on Se (3−), 0.80 eV for Cd on Si (−, spin 1/2), 1.65 eV for Si on Se (2−), 1.73 eV for the Te vacancy (2−), 1.74 eV for Si on Te (2−), 1.96 eV for Cu on Te (2−, spin 1/2), 2.04 eV for interstitial Se (2−), 3.12 eV for interstitial Se (3−, spin 1/2), 2.17 eV for the Se vacancy (2−), 2.32 eV for Cu on Se (2−, spin 1/2), 4.86 eV for Cd on Te (4−), 3.65 eV for Cd on Se (3−, spin 1/2), 4.02 eV for Cd on Te (3−, spin 1/2), 2.94 eV for Cd on Se (2−), 3.13 eV for Cd on Te (2−), 1.64 eV for Si on Te (−, spin 1/2), 1.82 eV for Cu on Te (−), 1.93 eV for the Se vacancy (−, spin 1/2), 2.14 eV for Cu on Se (−), 2.16 eV for Si on Se (−, spin 1/2), 2.17 eV for interstitial Se (−, spin 1/2), 2.28 eV for the Te vacancy (−, spin 1/2) and 2.88 eV for Cd on Te (−, spin 1/2). Where a defect costs more at a greater charge, by these energies it never takes that charge with the Fermi level in the gap. For interstitial Te (2−) there is only a rough estimate from PBEsol, by which it would pin the Fermi level later. Around the Cu vacancy (−), its 2 nearest Se (at first 2.42 Å away) move about 0.05 Å inwards, and its 2 nearest Te (at first 2.55 Å away) move about 0.2 Å inwards.", "The Se vacancy (+), interstitial Si (4+), interstitial Si (3+), Se on Cu (3+), Se on Cu (2+), Se on Cd (4+), Se on Cd (+), Se on Cd (3+), Se on Si (2+), Te on Cu (2+), Te on Cd (4+), Te on Cd (3+), Cu on Se (3+), Cu on Se (2+), Cu on Te (3+), Cu on Te (2+), Cd on Se (4+), Cd on Se (3+), Cd on Te (4+) and Cd on Te (3+) are left out, since each doesn't hold that charge here, and takes electrons from the valence band or from distant atoms. Cd on Se (4−) is left out, since it doesn't hold that charge here, and gives electrons to the conduction band or to distant atoms. Whether a defect holds a charge was tested only in PBEsol or r²SCAN, so a state that is left out might be held with the Fermi level between r²SCAN's band edge and HSE06's. The p-type limit lies beyond r²SCAN's own band edge, so such a state could pin the Fermi level sooner. A hole or an electron in a wide orbital that is made of a band's own states is taken to move with that band's edge from r²SCAN to HSE06. The formation energies above include that change, which is 0.94 eV for the Se vacancy (2+), 0.47 eV for the Te vacancy (+, spin 1/2), 0.14 eV for interstitial Cd (+, spin 1/2), 0.94 eV for Se on Cu (+), 0.94 eV for Se on Cd (2+), 0.47 eV for Se on Si (+, spin 1/2), 0.94 eV for Te on Cu (3+), 0.94 eV for Te on Si (2+), 0.47 eV for Te on Si (+, spin 1/2), 0.94 eV for Cu on Se (+), 0.94 eV for Cu on Te (+), 0.94 eV for Cd on Se (2+), 0.47 eV for Cd on Se (+, spin 1/2), 0.94 eV for Cd on Te (2+), 0.47 eV for Cd on Te (+, spin 1/2), 0.94 eV for Si on Cd (2+), 0.47 eV for the Te vacancy (−, spin 1/2), 0.14 eV for interstitial Se (3−, spin 1/2), 0.47 eV for Cd on Si (−, spin 1/2) and 0.47 eV for Si on Se (−, spin 1/2)."]}, "run_times": {"this_property": ["Our DFT code, r²SCAN single point, 2 runs (8 atoms): 12 s (4×4×4 k-mesh) and 23 s (200 k-points) on 4 vCPUs (AMD EPYC).", "Our DFT code, r²SCAN single point with band energies, 4 runs (8 atoms): from 16 s (5×5×5 k-mesh, bands at 4 k-points) to 46 s (128 k-points, bands at 110 k-points) on 4 vCPUs (AMD EPYC), summing to 99 s.", "Our DFT code, HSE06 single point with band energies (8 atoms, 75 k-points, bands at 1 k-point): 63 s on 16 vCPUs (AMD EPYC).", "Our DFT code, r²SCAN DFPT Γ-point phonons, permittivity and Born charges with their ground state (8 atoms, 200 k-points, further k-points of its own for the field's response): 97 s on 16 vCPUs (AMD EPYC).", "pydefect, finite-size charge corrections, 170 runs: 1 to 5 s each on 4 vCPUs (AMD EPYC), summing to 5.8 min.", "Its runs, timed or not, include those on the perfect crystal, and any on an element, but not those behind its hull of competing phases."]}}